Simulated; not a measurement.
{"formula": "Sc6Sb2Te3Se", "space_group": "C2/m", "property": "relaxed structure and formation energy", "method": {"name": "r²SCAN", "program": "dft", "known_error": "On compounds other than oxides and halides in our tests, it missed measured formation enthalpies by 0.06 eV per atom and volumes by 1.6% on average. Its competing phases and elements may have used any of our builds. Put on one zero, their energies agreed within 0.13 meV per atom in nine of ten, but about one magnetic run in fifty ended in another state."}, "notes": ["A learned potential took the relaxation's first steps, and DFT finished it. No distortion of lower symmetry was looked for, except any that an order of spins or orbitals brings, so the crystal may be unstable against one.", "The values with spin–orbit coupling rest on a further run, with no atom moved. All the others leave it out.", "The hull is built from a list of measured and predicted phases of these elements, in the same method. Most of those were relaxed by a learned potential and then loosely by DFT, which in a few left the potential's cell as it was.", "In our tests the cohesive energies of 22 transition metals missed by 0.4 eV per atom on average, and a compound carries its elements' errors in proportion.", "The states at the Fermi level are averaged over about 0.1 eV.", "A label such as Sc1 counts that element's sites, in the structure's order.", "Our list of phases has no other structure of this formula, so none was compared."], "structure": {"cell": {"a": 18.011, "b": 4.103, "c": 8.245, "beta": 103.62}, "sites": [["Sc", "4i", 0.1532, 0, 0.5825], ["Sc", "4i", 0.1671, 0, 0.0744], ["Sc", "4i", 0.4983, 0, 0.278], ["Sb", "4i", 0.3333, 0, 0.1688], ["Te", "2a", 0, 0, 0], ["Te", "4i", 0.3313, 0, 0.665], ["Se", "2c", 0, 0, 0.5]], "relaxed_in": "r²SCAN", "before_relaxation": {"source": "a calculated one from the Alexandria database", "space_group": "C2/m", "cell": {"a": 18.05, "b": 4.106, "c": 8.252, "beta": 103.66}, "sites": [["Sc", "4i", 0.1525, 0, 0.5804], ["Sc", "4i", 0.1665, 0, 0.0744], ["Sc", "4i", 0.4989, 0, 0.2786], ["Sb", "4i", 0.333, 0, 0.1692], ["Te", "2a", 0, 0, 0], ["Te", "4i", 0.3304, 0, 0.6653], ["Se", "2c", 0, 0, 0.5]]}}, "values": {"formation_energy_eV_per_atom": -1.334, "energy_above_hull_meV_per_atom": 49, "cohesive_energy_eV_per_atom": 4.55, "band_gap_eV": 0.0, "states_at_fermi_level_per_eV_per_atom": 0.48, "unenhanced_sommerfeld_coefficient_mJ_per_K2_per_mol_of_atoms": 1.14, "density_g_per_cm3": 5.47, "volume_Å3_per_atom": 24.67, "magnetic_order": "none", "formation_energy_with_spin_orbit_eV_per_atom": -1.329, "band_gap_with_spin_orbit_eV": 0.0, "states_at_fermi_level_with_spin_orbit_per_eV_per_atom": 0.48, "dimensions_of_bonding": 3, "is_polar": false, "nearest_neighbours_Å": {"Sc–Se": 2.68, "Sc–Sb": 2.87, "Sc–Te": 2.93}, "neighbours": {"Sc1": "1 Se at 2.68 Å, 2 Sb at 2.87 Å and 3 Te (2 at 2.95 and 1 at 3.12 Å) [ScSeTe₃, with angles of 84, 88, 95 and 178°]", "Sc2": "3 Sb (2 at 2.87 and 1 at 2.91 Å) and 3 Te (1 at 2.93 and 2 at 2.97 Å)", "Sc3": "2 Se at 2.74 Å, 1 Sb at 2.90 Å, 3 Te (1 at 2.99 and 2 at 3.08 Å) and 1 Sc at 3.65 Å", "Sb": "6 Sc (4 at 2.87, 1 at 2.90 and 1 at 2.91 Å) [octahedron, angles 82 to 96°]", "Te1": "6 Sc (2 at 2.93 and 4 at 3.08 Å) [TeSc₆ octahedron, angles 83 to 97°]", "Te2": "6 Sc at 2.95 to 3.12 Å [TeSc₆ octahedron, angles 81 to 96°]", "Se": "6 Sc (2 at 2.68 and 4 at 2.74 Å) [SeSc₆ octahedron, angles 83 to 97°]"}, "lowest_mixture_of_other_formulas": [{"formula": "Sc2SbTe", "space_group": "P6_3/mmc", "share_of_atoms": 0.667, "formation_energy_eV_per_atom": -1.27, "structure_is_by_analogy": true}, {"formula": "Sc2TeSe", "space_group": "P6_3/mmc", "share_of_atoms": 0.333, "formation_energy_eV_per_atom": -1.611, "structure_is_by_analogy": true}], "energy_above_that_mixture_meV_per_atom": 49}, "notes_on_the_results": {"notes": ["Through its 3 Te and 1 Se, Sc1 shares edges with 5 Sc, and corners with 10 Sc (Sc–Se/Te–Sc 88 to 180°). Through its 3 Te, Sc2 shares edges with 3 Sc, and corners with 9 Sc (Sc–Te–Sc 88 to 180°). Through its 3 Te and 2 Se, Sc3 shares edges with 8 Sc, and corners with 9 Sc (Sc–Se/Te–Sc 88 to 180°). That count leaves out Sb.", "The formation energy is relative to hcp Sc (ferromagnetic in r²SCAN, unlike the real metal; the moments lower that metal by about 40 meV per Sc atom), rhombohedral Sb, trigonal Te and trigonal Se.", "No lower state came from starting with parallel or opposed spins."]}, "run_times": {"relaxation_and_ground_state": ["The learned potential PET-MAD, first guess at the structure, which DFT may not use (12 atoms): 13 s on 4 vCPUs (AMD EPYC).", "r²SCAN single point, 3 runs (12 atoms): from 16 s (120 k-points, light settings) to 24 s (36 k-points, spin-polarised) on 4 vCPUs (AMD EPYC), summing to 57 s.", "r²SCAN single point, 9 runs: from 10 s (12 atoms, 135 k-points, spin-polarised, light settings) to 38 s (24 atoms, 60 k-points, spin-polarised, light settings) on 16 vCPUs (AMD EPYC), summing to 2.7 min.", "r²SCAN relaxation (12 atoms, 135 k-points, 5 steps): 15 s on 16 vCPUs (AMD EPYC).", "r²SCAN single point with band energies (12 atoms, 160 k-points, bands at 225 k-points): 51 s on 16 vCPUs (Intel Xeon).", "r²SCAN single point with density of states (12 atoms, 80 k-points, 640-point k-mesh for the density of states): 15 s on 16 vCPUs (AMD EPYC).", "r²SCAN+SOC single point with density of states (12 atoms, 80 k-points, 640-point k-mesh for the density of states): 66 s on 16 vCPUs (AMD EPYC).", "Together these used 88 vCPU-minutes."]}}